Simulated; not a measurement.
{"title": "Ni dissolved in Ag", "series": ["Guests in Ag, on the host's site", "Ni in elemental metals, on the host's site"], "method": "Plane-wave PAW DFT in our DFT code, in a neutral periodic cell of the ideal crystal, of fixed size, at 0 K, with no zero-point energy or spin–orbit coupling. The learned potential PET-MAD-S 1.6 proposed starting structures, and gives none of the values. r²SCAN relaxed them with quicker settings: a 2×2×2 k-mesh, a smearing of 0.2 eV, coarser grids, larger cores for a host's late metals, and plane waves that fade out around 390 eV. r²SCAN's energies are single points at those structures, on a 6×6×6 mesh (interpolated from a coarser one) with that cutoff at 510 eV and a search for lower electronic and magnetic states, and are extrapolated from a smearing of 0.1 eV to none. PBEsol, RPBE and optB86b-vdW gave single points on the coarse mesh, with spin only where r²SCAN has moments and with those structures stretched to each one's own lattice, and take r²SCAN's correction for the mesh.", "definitions": "A solution energy is that of putting one guest atom in the crystal, and is positive where that costs energy. The guest comes from face-centred cubic Ni, whose atoms' moments, in μB, are 0.7 in r²SCAN, 0.6 in PBEsol, 0.7 in RPBE and 0.6 in optB86b-vdW. A removed host atom joins the host. A relaxation volume is by how much the defect would swell a free crystal, from the cell's pressure. The strain energy is roughly what that swelling would take off the solution energy, and hasn't been taken off. A route's highest saddle includes the making of any vacancy, and so is its activation energy in equilibrium, along its easiest direction. Routes and sites that aren't listed aren't compared, and may be lower.", "known_errors": "These solution energies haven't been checked against measurements. In metals, solutes' activation energies by vacancies were on average 6% off the measured ones, and their differences 74%. That misses our mark for the differences. In tests, a final mesh 1.6 times as dense moved 9 solution energies by 0.03 eV on average (0.9% of their size, and 0.06 eV at most). Cells of twice the size moved 15 solution energies by 0.05 eV on average (1.4% of their size, and 0.19 eV at most). VASP in our DFT code's place moved 9 solution energies by 0.01 eV on average (0.3% of their size, and 0.03 eV at most).", "host": {"name": "Ag", "structure": "face-centred cubic", "space_group": "Fm-3m (225)", "r²SCAN lattice constants, Å": [4.105, 4.105, 4.105], "r²SCAN bulk modulus, GPa": 104, "supercell": "108 sites, at least 12.31 Å from their images"}, "sites": {"on the Ag site": {"solution energy, eV": {"r²SCAN": 0.9, "PBEsol": 0.74, "RPBE": 0.72, "optB86b-vdW": 0.71}, "agreement": "r²SCAN, PBEsol, RPBE and optB86b-vdW put it from 0.71 to 0.90 eV, a spread of 21% of r²SCAN's value.", "in r²SCAN": {"guest's nearest atoms' distances, Å": {"Ag": [2.84, 2.84, 2.84, 2.84, 2.84, 2.84, 2.84, 2.84, 2.84, 2.84, 2.84, 2.85]}, "guest's Bader charge, e": 0.06, "guest's Bader volume, Å³": 13.9, "guest's moment, μB": 0.0, "relaxation volume, Å³": -7.3, "those distances in the perfect crystal, Å": {"Ag": [2.9, 2.9, 2.9, 2.9, 2.9, 2.9, 2.9, 2.9, 2.9, 2.9, 2.9, 2.9]}, "guest's distance from the site, Å": 0.0, "largest move of a host atom, Å": 0.06, "strain energy of the fixed cell, eV": 0.01, "atoms around the guest (x y z from it, Å)": "Ag -2.01 -2.01 0.00; Ag -2.01 0.00 -2.01; Ag -2.01 0.00 2.01; Ag -2.01 2.01 0.00; Ag 0.00 -2.01 -2.01; Ag 0.00 -2.01 2.01; Ag 0.00 2.01 -2.01; Ag 2.01 -2.01 0.00; Ag 0.00 2.01 2.01; Ag 2.01 0.00 -2.01; Ag 2.01 0.00 2.01; Ag 2.01 2.01 0.00"}}}, "compared": {"each route's highest saddle over the guest on its lowest site, eV": {"by vacancies": {"r²SCAN": 1.64, "PBEsol": 2.0, "RPBE": 1.55, "optB86b-vdW": 1.91}}}, "run_times": ["r²SCAN relaxation of the perfect supercell, in our DFT code (108 atoms): 87 s on 16 vCPUs (AMD EPYC).", "r²SCAN single points at the full cutoff, on the fine mesh with a search for lower electronic states, and on the coarse mesh, in our DFT code, 2 runs (108 atoms): 41 to 49 s each on one H100.", "single points in PBEsol, RPBE, optB86b-vdW, in our DFT code, 2 runs (108 atoms): 11 to 25 s each on one H100.", "relaxations of a reference crystal or molecule in each functional, in our DFT code, 4 runs (1 atoms): 7 to 18 s each on 8 vCPUs (AMD EPYC).", "a search for single sites' forms with the learned potential PET-MAD-S 1.6, which only proposes structures (108 atoms): 109 s on 4 vCPUs (Intel Xeon).", "r²SCAN relaxations of one site, in our DFT code (108 atoms): 436 s on 8 vCPUs (AMD EPYC)."]}